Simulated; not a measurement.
{"formula": "Sn2SiSe4", "space_group": "P2_1/c", "property": "refractive index and optical absorption", "method": {"name": "r²SCAN+rVV10 by independent particles, moved to HSE06's gap, without excitons, local fields, phonons or spin–orbit coupling", "program": "dft", "known_error": "In our tests on 54 crystals with direct gaps over 1.2 eV, it missed the refractive index measured below the gap by 3% on average, while Abbe numbers were about a quarter too high, and absorption near the edge was often only half the measured."}, "notes": ["The onsets share the error of HSE06's gap. In our tests on 150 semiconductors to which it gave 1 to 4 eV, HSE06 missed the measured gap by 0.3 eV on average, and was up to about 1 eV too narrow in ionic ones.", "The remaining notes are on the crystal's structure and ground state.", "The gap in r²SCAN+rVV10 is typically 20 to 30% too narrow, by our tests."], "caution": "Some of these results are doubtful; see the notes after them.", "structure": {"cell": {"a": 8.641, "b": 7.199, "c": 13.402, "beta": 108.8}, "sites": [["Sn", "4e", 0.0608, 0.1316, 0.3652], ["Sn", "4e", 0.4446, 0.6411, 0.1268], ["Si", "4e", 0.2946, 0.7466, 0.85], ["Se", "4e", 0.1369, 0.7221, 0.9581], ["Se", "4e", 0.2241, -0.0068, 0.2339], ["Se", "4e", 0.2408, 0.4844, 0.2572], ["Se", "4e", 0.4332, 0.2282, 0.5573]], "relaxed_in": "r²SCAN+rVV10", "starting_structure": "a guess, made by putting other elements into another crystal's structure, and relaxing or resizing it with learned potentials"}, "values": {"refractive_index_at_long_wavelengths": 2.97, "electronic_permittivity": 8.8, "refractive_index_at_589_nm": 3.49, "refractive_index_at_589_nm_by_polarisation": {"along b": 3.3, "nearly perpendicular to the ab plane": 3.5, "at 3° from a": 3.66}, "birefringence_at_long_wavelengths": 0.218, "birefringence_at_589_nm": 0.356, "abbe_number": null, "onset_of_direct_absorption_at_1_per_μm_eV": 2.14, "onset_above_band_gap_eV": 0.33, "onset_of_direct_absorption_at_10_per_μm_eV": 2.55, "direct_absorption_at_589_nm_per_μm": 0.75, "efficiency_of_an_ideal_solar_cell_0.5_μm_thick_by_direct_absorption_percent": 16.9}, "ground_state": {"method": "r²SCAN+rVV10", "program": "dft", "energy_above_hull_meV_per_atom": 4, "magnetic_order": "none"}, "notes_on_the_results": {"notes": ["Every transition is moved up by 0.31 eV, which makes the least direct gap 1.85 eV, as in HSE06. The band gap in HSE06 is 1.81 eV, and without phonons nothing is absorbed between the two.", "The transition across r²SCAN+rVV10's least direct gap, at Γ, is weak: its Kane energy 2|p|²/m is 0.06 eV, as a mean over polarisations. The first transition at that point whose mean Kane energy is 1 eV or more lies 0.23 eV higher.", "Some polarisation reaches 1 per μm at 2.08 eV, and at 2.26 eV all of them do, a spread of 0.18 eV. The first polarisation lies nearly perpendicular to the ab plane and the last along b, 90° apart.", "Up to 9 eV, the mean ε₂, smoothed by 0.1 eV, has a peak of 15 at 4.1 eV.", "Light of 589 nm lies above the direct gap, so the index there is the real part of a complex one, which we haven't tested and which can change fast with the wavelength. The mean index rises by 0.5650 from 656 to 486 nm, for an Abbe number of 4.4, which doesn't count, since the crystal absorbs at or near those wavelengths.", "Sunlight (AM1.5G) offers 19.5 mA/cm² above the band gap of 1.81 eV, of which a film 500 nm thick on a mirror, with no reflection at its front, absorbs 12.3. With only the radiative loss of a perfect absorber with that gap, a film's efficiency would be 16.9%."]}, "run_times": {"this_property": ["HSE06 single point with band energies (28 atoms, 18 k-points, bands at 8 k-points): 59 s on 32 vCPUs (AMD EPYC).", "r²SCAN+rVV10 single point with independent-particle optics (28 atoms, 24 k-points, 332 bands, k·p interpolation between the k-points): 66 s on 16 vCPUs (AMD EPYC).", "r²SCAN+rVV10 single point with independent-particle optics (28 atoms, 24 k-points, 1 k-point for the optics, 51 empty bands): 35 s on 16 vCPUs (AMD EPYC).", "Together these used 58 vCPU-minutes."]}}